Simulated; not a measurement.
{"formula": "Cu3MgNi4O12", "space_group": "Im-3", "property": "relaxed structure and formation energy", "method": {"name": "r²SCAN+U (U = 2.4 eV on Ni)", "program": "dft", "known_error": "On oxides and halides with a U in our tests, it missed measured formation enthalpies by 0.03 eV per atom and volumes by 1% on average. Its competing phases and elements may have used any of our builds. Put on one zero, their energies agreed within 0.13 meV per atom in nine of ten, but about one magnetic run in fifty ended in another state."}, "notes": ["A learned potential took the relaxation's first steps, and DFT finished it. No distortion of lower symmetry was looked for, except any that an order of spins or orbitals brings, so the crystal may be unstable against one.", "The hull is built from a list of measured and predicted phases of these elements, in the same method. Most of those were relaxed by a learned potential and then loosely by DFT, which in a few left the potential's cell as it was.", "The energies of the metals with a U, and of O₂, F₂ and Cl₂, each have a shift that is fitted to measured formation enthalpies.", "The states at the Fermi level are averaged over about 0.1 eV.", "The formation energy is relative to fcc Cu, hcp Mg, Ni's fitted energy and O₂'s fitted energy.", "The relaxed crystal is itself among the listed phases, one from the Materials Project.", "r²SCAN binds monovalent Cu in oxides too weakly against divalent Cu and the metal, by about 0.1 eV for each Cu atom in our test against measurement. So it makes Cu₂O unstable against CuO and Cu, though the real one is stable.", "r²SCAN+U can choose the wrong magnetic order, or give one to a crystal that really has none."], "caution": "Some of these results are doubtful; see the notes after them.", "structure": {"cell": {"a": 7.116}, "sites": [["Cu", "6b", 0, 0.5, 0.5], ["Mg", "2a", 0, 0, 0], ["Ni", "8c", 0.25, 0.25, 0.25], ["O", "24g", 0, 0.1714, 0.3067]], "relaxed_in": "r²SCAN+U (U = 2.4 eV on Ni)", "before_relaxation": {"source": "a calculated one from the Alexandria database", "space_group": "Im-3", "cell": {"a": 7.237}, "sites": [["Cu", "6b", 0, 0.5, 0.5], ["Mg", "2a", 0, 0, 0], ["Ni", "8c", 0.25, 0.25, 0.25], ["O", "24g", 0, 0.1686, 0.3064]]}}, "values": {"formation_energy_eV_per_atom": -0.981, "energy_above_hull_meV_per_atom": 92, "band_gap_eV": 0.0, "states_at_fermi_level_per_eV_per_atom": 0.18, "unenhanced_sommerfeld_coefficient_mJ_per_K2_per_mol_of_atoms": 0.43, "density_g_per_cm3": 5.91, "volume_Å3_per_atom": 9.01, "magnetic_order": "ferromagnetic", "kind_of_order_is_decided_in_this_method": true, "net_moment_μB_per_formula_unit": 3.0, "dimensions_of_bonding": 3, "is_polar": false, "nearest_neighbours_Å": {"Cu–O": 1.84, "Ni–O": 1.91, "Mg–O": 2.5}, "neighbours": {"Cu": "4 O at 1.84 Å [CuO₄ square, angles 83 to 97°]", "Mg": "12 O at 2.50 Å [MgO₁₂ icosahedron]", "Ni": "6 O at 1.91 Å [NiO₆ octahedron]", "O": "1 Cu at 1.84 Å, 2 Ni at 1.91 Å and 1 Mg at 2.50 Å"}, "shortest_distances_of_other_pairs_Å": {"Cu–Ni": 3.08, "Mg–Ni": 3.08, "Cu–Cu": 3.56, "Cu–Mg": 3.56, "Ni–Ni": 3.56}, "lowest_mixture_of_other_formulas": [{"formula": "Cu3O4", "space_group": "P2_1/c", "share_of_atoms": 0.35, "formation_energy_eV_per_atom": -0.753, "structure_is_by_analogy": true}, {"formula": "Ni7O8", "space_group": "Fm-3m", "share_of_atoms": 0.348, "formation_energy_eV_per_atom": -1.166, "structure_is_from": "our own calculations"}, {"formula": "Mg4Ni3O8", "space_group": "I4/mmm", "share_of_atoms": 0.188, "formation_energy_eV_per_atom": -2.152, "structure_is_from": "our own calculations"}, {"formula": "O2", "share_of_atoms": 0.114}], "energy_above_that_mixture_meV_per_atom": 92}, "notes_on_the_results": {"notes": ["Through its 4 O, Cu shares edges with 2 Mg, and corners with 8 Ni. Through its 12 O, Mg shares faces with 8 Ni, and edges with 6 Cu. Through its 6 O, Ni shares faces with 2 Mg, and corners with 6 Cu and 6 Ni (Ni–O–Ni 138°).", "Another structure of this formula, one from the Materials Project in space group R3, lies 2 meV per atom below the crystal, which counts as a tie, and has nearly the same volume.", "Occupations of the d shells' natural orbitals, out of 1 for each spin, with U = 2.4 eV on Ni: Ni, majority 1.00, 0.99 × 2, 0.80 × 2 and minority 1.00, 0.99 × 2, 0.29 × 2.", "The electrons with a U may settle in several states, and this is the lowest that a search found in this cell.", "The crystal comes out as a metal with its U, which suits insulators: a U favours moments, and an order of charges or orbitals that would open a gap can be missed."]}, "run_times": {"relaxation_and_ground_state": ["The learned potential PET-OMat, first guess at the structure, which DFT may not use (20 atoms): 9 s on 4 vCPUs (Intel Xeon).", "r²SCAN+U single point, 22 runs (20 atoms): from 8 s (3×3×3 k-mesh, spin-polarised, light settings) to 1.8 min (4×4×4 k-mesh, spin-polarised) on 4 vCPUs (Intel Xeon), summing to 12 min.", "r²SCAN+U single point, 11 runs (spin-polarised): from 9 s (20 atoms, 6×6×6 k-mesh, light settings) to 2.2 min (80 atoms, 128 k-points) on 16 vCPUs, summing to 8.9 min.", "r²SCAN+U search for the lowest filling of the orbitals, 3 runs (20 atoms, 3×3×3 k-mesh, spin-polarised, light settings): 16 to 21 s each on 4 vCPUs (Intel Xeon), summing to 55 s.", "r²SCAN+U relaxation, 4 runs (spin-polarised): from 20 s (20 atoms, 6×6×6 k-mesh, 5 steps) to 3.7 min (80 atoms, 64 k-points, 5 steps) on 16 vCPUs, summing to 6.4 min.", "r²SCAN+U single point (20 atoms, 6×6×6 k-mesh, spin-polarised, light settings): 3.5 min on 16 vCPUs (Intel Xeon).", "r²SCAN+U single point with band energies, 2 runs (20 atoms, 8×8×8 k-mesh, spin-polarised): 13 s (bands at 90 k-points) and 14 s (bands at 2 k-points) on 16 vCPUs.", "Together these used 6.0 vCPU-hours."]}}